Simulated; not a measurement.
{"formula": "Sr2YReO6", "space_group": "P2_1/c", "property": "band gap", "method": {"name": "HSE06, without phonons or spin–orbit coupling", "program": "dft", "known_error": "In our one test on a magnet of a 4d or 5d metal HSE06's gap was about 2 eV wider than the measured one, and in 44 magnetic insulators of 3d metals it missed by 0.7 eV on average."}, "notes": ["Whether the gap is direct is judged in the zone of the magnetic cell, which is twice as large as the crystal's primitive cell and folds its bands.", "Spin–orbit coupling, which is left out, may change this gap.", "The remaining notes are on the crystal's structure and ground state.", "The magnetic orders were compared without spin–orbit coupling, which is strong on Re, and can change which is lowest.", "r²SCAN can choose the wrong magnetic order, or give one to a crystal that really has none."], "caution": "Some of these results are doubtful; see the notes after them.", "values": {"band_gap_eV": 1.54, "gap_type": "indirect", "least_direct_gap_eV": 1.61, "band_gap_with_spin_orbit_eV": null}, "structure": {"cell": {"a": 5.816, "b": 5.845, "c": 10, "beta": 125.46}, "sites": [["Sr", "4e", 0.2601, 0.032, 0.7499], ["Y", "2a", 0, 0, 0], ["Re", "2d", 0.5, 0, 0.5], ["O", "4e", 0.1928, 0.0161, 0.2682], ["O", "4e", 0.272, 0.7074, 0.0414], ["O", "4e", 0.3414, 0.236, 0.0408]], "relaxed_in": "r²SCAN", "starting_structure": "a calculated one from the Alexandria database"}, "ground_state": {"method": "r²SCAN", "program": "dft", "energy_above_hull_meV_per_atom": 18, "band_gap_eV": 0.37, "band_gap_with_spin_orbit_eV": 0.27, "magnetic_order": "antiferromagnetic"}, "notes_on_the_results": {"notes": ["HSE06 can hold up moments and open a false gap in a compound of a 4d or 5d metal that is really a metal, as many ruthenates and molybdates are.", "HSE06 with spin–orbit coupling isn't set up here for magnets. The change that the coupling makes in r²SCAN would leave a gap of 1.44 eV, but what it does to this partly filled shell there needn't hold in HSE06.", "The remaining notes are on the crystal's structure and ground state.", "The ground state's band edges weren't searched for again with spin–orbit coupling, so its gap with that may be too wide."]}, "run_times": {"this_property": ["HSE06 single point with band energies (40 atoms, 18 k-points, bands at 8 k-points, spin-polarised): 2.7 min on 32 vCPUs (Intel Xeon).", "PBEsol+U single point (40 atoms, 9 k-points, spin-polarised): 36 s on 4 vCPUs (Intel Xeon).", "PBEsol+U single point (40 atoms, 9 k-points, spin-polarised): 11 s on 16 vCPUs (Intel Xeon).", "PBEsol+U search for the lowest filling of the orbitals (40 atoms, 9 k-points, spin-polarised, light settings): 8.1 min on 4 vCPUs (Intel Xeon).", "HSE06 single point with band energies (40 atoms, 18 k-points, bands at 8 k-points, spin-polarised): 14 min on 32 vCPUs (Intel Xeon).", "Together these used 9.4 vCPU-hours."]}}